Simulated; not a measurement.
{"formula": "Mg2ZnN2", "space_group": "I4/mmm", "property": "point defect", "of": {"defect": "C on N's site"}, "method": {"name": "r²SCAN supercell at one k-point, searched from several starting structures in PBEsol, corrected for its size, and set against HSE06's band edges", "program": "VASP 6.6.1, with our DFT code for the band edges and the permittivity, and pydefect 0.10.1 for the correction", "known_error": "Twenty-four acceptors' levels were 0.26 eV from measured ones on average, and mostly too deep; formation energies were 0.5 eV off for Schottky and Frenkel pairs, nearly all in halides, and a like calculation of neutral oxygen vacancies was 0.8 eV off."}, "notes": ["Charges from +3 to −1 were calculated, in a supercell of 65 atoms whose images lie 10.0 Å apart. There, at one mean-value k-point, away from Γ, VASP relaxed 18 defect structures with PBEsol, and then, with r²SCAN, the best at each charge that the defect held. A relaxation stops, often at its first step in the second functional, once it is predicted to gain under 4 meV more in the first or 8 meV in the second, and that gain is counted. One that runs out of steps may have up to 50 meV left. The size correction (after Kumagai and Oba) uses a static permittivity of 11.7 to 12.7 by axis."], "caution": "Some of these results are doubtful; see the notes after them.", "structure": {"cell": {"a": 3.128, "c": 12.132}, "sites": [["Mg", "4e", 0, 0, 0.3277], ["Zn", "2a", 0, 0, 0], ["N", "4e", 0, 0, 0.1504]], "relaxed_in": "r²SCAN", "starting_structure": "a calculated one, made by putting other elements into a structure from the Materials Project or the Crystallography Open Database and relaxing it with the learned potential PET-OMat"}, "values": {"host_band_gap_eV": 1.33, "stable_charges": null, "transition_levels": [{"charges": "+3/+2", "above_valence_band_eV": 0.31, "below_conduction_band_eV": 1.02}, {"charges": "+2/+1", "above_valence_band_eV": null, "below_conduction_band_eV": null}, {"charges": "+1/0", "above_valence_band_eV": null, "below_conduction_band_eV": null}, {"charges": "0/-1", "above_valence_band_eV": 1.12, "below_conduction_band_eV": 0.21}], "formation_energy_with_fermi_level_at_valence_band_top_eV": {"+3": 2.35, "+2": 2.66, "+1": null, "0": 4.13, "-1": 5.25}, "formation_energy_with_fermi_level_in_mid_gap_eV": null, "growth_for_these_energies": {"chemical_potentials_from_elements_at_0_K_eV": {"C": -1.07, "N": -0.31}, "in_equilibrium_with": ["the phases into which the crystal would decompose, in its place", "elemental Zn", "solid Mg₃N₂ from the Materials Project", "solid Mg₅Zn₄N₆ from our own calculations", "solid MgCN₂ from the Materials Project"]}, "unpaired_electrons": {"+3": 0, "+2": 1, "+1": 0, "0": 1, "-1": 0}, "capture_of_a_carrier": {"charge_before": -1, "captures": "hole", "zero_phonon_line_eV": 1.12, "relaxation_energy_eV": 0.33, "mean_phonon_energy_meV": 45, "huang_rhys_factor": 7.4, "classical_barrier_to_nonradiative_capture_eV": 0.46, "emission_peak_if_radiative_eV": 0.78, "emission_width_at_300_K_eV": 0.34}}, "ground_state": {"method": "r²SCAN", "program": "our DFT code", "energy_above_hull_meV_per_atom": 62, "magnetic_order": "none"}, "notes_on_the_results": {"notes": ["Aligned by the mean electrostatic potential, HSE06's valence-band top lies 0.57 eV below r²SCAN's, and its conduction-band bottom 0.01 eV above r²SCAN's, whose gap is 0.75 eV with the supercell's settings. Unless it is said below, a deep level stays put while those edges move, so its depth changes by that edge's shift.", "At a charge of −1, it has 1 Zn at 1.82 Å and 5 Mg at 2.27 Å, where N had 1 Zn at 1.82 Å and 5 Mg at 2.15 to 2.23 Å. At a charge of 0, with one unpaired electron and 45% of the atoms' spin on one C, it has 1 Zn at 1.84 Å and 5 Mg at 2.25 to 2.31 Å, where N had 1 Zn at 1.82 Å and 5 Mg at 2.15 to 2.23 Å. At a charge of +2, with one unpaired electron and 44% of the atoms' spin on one C, it has 1 N at 1.43 Å, 1 Zn at 1.93 Å and 3 Mg at 2.33 Å, where N had 1 Zn at 1.82 Å and 5 Mg at 2.15 to 2.23 Å (of which 2 Mg are now 2.46 to 2.53 Å away), and lies 0.3 Å off the site, and one N atom has moved 1.5 Å towards the defect's site. At a charge of +3, it has 1 N at 1.35 Å, 1 Zn at 1.95 Å and 2 Mg at 2.34 Å, where N had 1 Zn at 1.82 Å and 5 Mg at 2.15 to 2.23 Å (of which 3 Mg are now 2.41 to 2.71 Å away), and lies 0.4 Å off the site, and one N atom has moved 1.4 Å towards the defect's site.", "By these energies the crystal can't form from N₂ at 1000 K and 1 bar (−1.03 eV for N), so, of the growths that its competing phases allow, the one that needs the least of that gas is taken, whether or not it is the best. These energies put the crystal 45 meV per atom above its competing phases of other formulas, so it is taken as level with them, which narrows the chemical potentials' range or fixes them.", "At a charge of −1 the defect can capture a hole from the valence-band top, which frees 1.12 eV. The atoms then move, by 1.3 amu^½ Å in mass-weighted distance, and give 0.33 eV to phonons, so the emission peaks at 0.78 eV. Of that relaxation, 0.14 eV is the correction for the cell's size, mostly for the ions' polarisation beyond it. The motion and its forces are only those within the cell. By the forces that set off that motion, the phonons' mean energy is 45 meV, and so the Huang–Rhys factor is 7.4. That makes the band 0.29 eV wide at half its height in the cold, and 0.34 eV at 300 K. The two states' parabolas cross 0.46 eV up, which is the classical barrier to capture without light. Any error in HSE06's gap passes into these energies. Stiff modes rule the phonons' mean energy, so the Huang–Rhys factor is a lower bound. In our tests in GaN, this method's emission peaks were 0.15 to 0.9 eV too low.", "The closed shell at a charge of +1 came out unstable beside a stable open one, from whose structure it wasn't started. So a lower form or spin of it may have been missed, and its energy and levels aren't settled. That charge may be the lowest in mid-gap, so the energy there isn't settled.", "These numbers aren't settled, and are only for information. The charges that came out stable are +3, +2, 0 and −1. With the Fermi level at the valence-band top, the formation energy came out at 3.76 eV at a charge of +1. Counted from the valence-band top, the runs put the level (+2/0) at 0.74 eV. In mid-gap the formation energy came out at 3.99 eV.", "The level (+3/+2) lies inside r²SCAN's own valence band, and would leave the gap if it moved with that edge to HSE06's. Its structure at a charge of +1 isn't described here, and may differ by bonds that are broken or made. Only the nearest neighbours are listed, so longer bonds may be left out.", "The remaining notes are on the crystal's structure and ground state.", "The crystal lies 62 meV per atom above another structure of this formula, one from our own calculations in space group I4/mmm too but with its atoms arranged differently.", "At its size, the gap in r²SCAN is typically 20 to 40% too narrow, by our tests, and can be under half the real one."]}, "run_times": {"this_property": ["Our DFT code, r²SCAN single point (5 atoms, 144 k-points): 3 s on 4 vCPUs (Intel Xeon Platinum 8488C).", "Our DFT code, HSE06 single point with band energies (5 atoms, 243 k-points, bands at 2 k-points): 17 s on 16 vCPUs (Intel Xeon).", "Our DFT code, r²SCAN single point with band energies (5 atoms, 486 k-points, bands at 4 k-points): 3 s on 4 vCPUs (Intel Xeon 6975P-C).", "Our DFT code, r²SCAN DFPT Γ-point phonons, permittivity and Born charges with their ground state (5 atoms, 400 k-points, further k-points of its own for the field's response): 14 s on 16 vCPUs (AMD EPYC).", "pydefect, finite-size charge corrections, 20 runs: 1 to 4 s each on 4 vCPUs, summing to 54 s.", "Its runs, timed or not, include those on the perfect crystal, and any on an element, but not those behind its hull of competing phases."]}}